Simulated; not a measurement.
{"formula": "SnSe", "space_group": "Pnma", "property": "the cohesive energy, and the share of it that comes from correlation", "method": {"name": "AFQMC on cohesion, starting from the crystal as relaxed in r²SCAN+rVV10", "program": "Our DFT code; VASP 6.6.1", "as_run": ["Our DFT code calculated the energy by auxiliary-field quantum Monte Carlo (AFQMC) for the structure that r²SCAN+rVV10 relaxed, in a supercell of 16 atoms at one k-point, with a basis made from PBEsol's orbitals. VASP carried it to the infinite crystal by the random-phase approximation (RPA) on Hartree–Fock orbitals."], "by_quantity": ["cohesive energy: AFQMC"], "in_general": "Auxiliary-field quantum Monte Carlo (AFQMC), without a constraint, in a supercell of up to 168 electrons, carried to the infinite crystal by Hartree–Fock and the random-phase approximation (RPA). It leaves out vibrations and spin–orbit coupling. Our DFT code does the random walk, with harder atomic datasets than a ground state's, at their own cutoff. VASP gives Hartree–Fock and the RPA. Our own scripts choose the supercells, extrapolate in the basis and the k-mesh, and add the parts.", "caveats": ["The error is judged from tests against measurements, the walk's noise and the supercell's shape."]}, "notes": ["Our DFT code calculated the energy by auxiliary-field quantum Monte Carlo (AFQMC) for the structure that r²SCAN+rVV10 relaxed, in a supercell of 16 atoms at one k-point, with a basis made from PBEsol's orbitals. VASP carried it to the infinite crystal by the random-phase approximation (RPA) on Hartree–Fock orbitals.", "The error is judged from tests against measurements, the walk's noise and the supercell's shape. Much of it cancels between two forms of one formula, whose corrections have differed by about 0.02 eV per atom in our runs. The walk had 260 orbitals, and was carried to a complete basis by walking with more for each electron in a cell of 8 atoms. The last part of that way is by a rule that we fitted on smaller crystals and free atoms. It adds 0.38 eV per atom to the crystal's energy, which the free atoms' calculated part largely cancels."], "caution": "Some of these results are doubtful; see the notes after them.", "structure": {"cell": {"a": 11.528, "b": 4.121, "c": 4.576}, "sites": [["Sn", "4c", 0.1179, 0.25, 0.1161], ["Se", "4c", 0.3536, 0.25, 0.0145]], "relaxed_in": "r²SCAN+rVV10", "starting_structure": "a calculated one from the Materials Project"}, "values": {"cohesive_energy_by_AFQMC_in_eV_per_atom": 3.5, "correction_by_AFQMC_to_the_cohesive_energy_in_eV_per_atom": -0.06, "share_of_the_cohesive_energy_that_comes_from_correlation_in_%": 56}, "notes_on_the_results": {"notes": ["Cohesive energy by AFQMC: 3.50 ± 0.08 eV per atom, from free atoms that are calculated in the same way, without zero-point motion.", "r²SCAN+rVV10 itself gives 3.56 eV per atom, so the correction by AFQMC is −0.06 ± 0.08.", "That correction is no more than its error, so it doesn't settle whether the two methods disagree.", "On the same structure, Hartree–Fock gives 1.53 eV per atom, and with the RPA's correlation on its orbitals it gives 3.04. The walk adds 0.46 to that, since the RPA overstates the free atoms' correlation more than the crystal's. So correlation gives 56 ± 1% of the cohesive energy.", "All of these leave out spin–orbit coupling, which lowers a free atom of Se or Sn. That would make a measured cohesive energy lower by up to 0.21 eV per atom, which the error doesn't include."], "on_the_method": {"uncertainty_of_the_calculation": {"cohesive energy": "0.08 eV per atom"}}}, "run_times": {"this_calculation": ["Our DFT code, PBEsol ground state (8 atoms, 18 k-points): 13 s on 4 vCPUs (Intel Xeon).", "Our DFT code, free-projection AFQMC energy with its PBEsol orbitals, 2 runs (1 k-point): 22 min (8 atoms, 40 correlated electrons, 240 orbitals, statistical error of 1.2 meV per atom) and 24 min (16 atoms, 80 correlated electrons, 260 orbitals, statistical error of 0.8 meV per atom) on 32 vCPUs (Intel Xeon).", "Our DFT code, free-projection AFQMC energy with its PBEsol orbitals (8 atoms, 1 k-point, 40 correlated electrons, 130 orbitals, statistical error of 0.8 meV per atom): 7.9 min on 16 vCPUs (Intel Xeon)."]}}